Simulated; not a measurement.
{"defect": "a vacancy of N", "place": "in the electrode's outer plane at interface 1", "stack": "monoclinic HfO₂(010) between TiN(001) electrodes with 3.7 more O per nm²", "series": ["The electrode's outermost N site at interface 1, in a stack of monoclinic HfO₂(010) between TiN(001) electrodes with 3.7 more O per nm², by what takes it", "A vacancy of N, in a stack of monoclinic HfO₂(010) between TiN(001) electrodes with 3.7 more O per nm², by its depth"], "model": "The clean cell has 296 atoms and an area of 107 Å², with sides of 10.6 and 10.7 Å. It repeats the electrode and the oxide with no vacuum, so it's a shorted capacitor with two interfaces, whose outer planes of metal are 21.8 Å apart. The electrode is 5 atomic planes of rock-salt TiN(001). It's strained by +2.5% and −3.0% in the plane, to fit the oxide, which has r²SCAN's lattice. The oxide has 4 O atoms beyond its formula for each interface. From interface 1 to 2, its planes of 8 cations have 12, 16, 16, 16, 16, 16, 16 and 12 O atoms before, between and after them. The learned potential PET-MAD annealed its faces from 2200 K, with springs that kept the electrode whole and the layers from mixing. r²SCAN took the lowest of 3 such stacks, tried 14 local disturbances on it (none of the last round lowered it by over 0.06 eV), and relaxed its atoms and period. It is one model, and a real interface has many structures. ", "method": "Plane-wave PAW DFT, with waves that fade out about a cutoff of 510 eV and end at 561, a shifted 2×2×1 k-mesh and 0.2 eV of Gaussian smearing, extrapolated to none. The meta-GGA r²SCAN relaxed all the atoms. The screened hybrid HSE06, the meta-GGA LAK and the GGA PBEsol are single points on its structures. Each functional's last run had a search for lower electronic states, and a free spin unless a note says otherwise. A hybrid gives the oxide the widest gap of these, and is the least suited to the metal. The learned potential PET-MAD relaxed 16 starts at this site. r²SCAN relaxed 2 of the resulting forms. Before r²SCAN's lowest form was chosen, another learned potential relaxed 64 distortions of the best so far, which gave no new form to try. The lattice is the clean stack's. Every formation energy includes r²SCAN's step to a 4×4×1 mesh, which is −0.01 eV. The oxide's band edges are its bulk's in the same functional, lined up by the potential at its inner atoms. The cell is neutral, so any charge on the defect comes from the electrodes, whose Fermi level sets it. Every value is for this cell's 9.4 × 10¹³ defects per cm², with no correction to a lone defect. Inside the oxide that density favours smaller charges, lowers a positive defect's levels and raises a negative one's. No value has vibrations or temperature.", "known_errors": "Against 10 measured barriers for electrons, in stacks with stoichiometric interfaces, HSE06 was 1.34 eV off on average (42% of their size), mostly too low. That failed our check, as it did no better between like cases than predicting no change. Against 8 measured barriers for electrons, in stacks with oxidised interfaces, HSE06 was 0.80 eV off on average (25% of their size), mostly too low. That failed our check, as it did no better between like cases than predicting no change. A defect's shift of the barrier had the measured sign in 9 of 9 cases in HSE06, as a median over sites, though 7 of those medians were under 0.1 eV. No formation energy or size of a shift was checked. Where this model's barriers differ from a real gate's, a defect inside the oxide can take another charge there, and its energy differs by about its charge times that. In r²SCAN, doubling the cell's area (at one k-point) lowered the formation energies of charged defects inside the oxide by 0.07 to 0.21 eV in HfO₂ (four cases, averaging 3.5% of their mean size) and by 0.4 to 0.5 eV in SiO₂ (three, 23%). It moved two in amorphous Al₂O₃ by −0.1 and +0.7 eV, the second of which had rebuilt the small cell's glass, and two at an interface by up to 0.06 eV. A harder search, from other random starts, agreed within 0.02 eV in 22 of 23 sampled cases, and lowered one O vacancy in a glass by 1.4 eV (23%). Both used only PET-MAD. Further starts from another learned potential lowered 5 of 50 cases by over 0.1 eV, by a median of 0.4 eV (19%) and up to 4.8, and the method says whether this case had those. No search annealed, so a lower form can still be missed, above all in a glass.", "conventions": "A formation energy exchanges atoms with N₂ molecules. Edges and peaks count from the Fermi level, and the near atoms' places from the defect, with z rising through the oxide from interface 1 to 2. The barrier runs from the Fermi level to the oxide's conduction edge. The bands' shift fades towards a far electrode because the two are shorted. The barrier's shift follows that of the bands back to the nearer interface, and a positive one raises the electrode's effective work function.", "the_site_in_the_clean_stack_in_r²SCAN": [{"atom": "N107", "bonds_angstrom": ["Ti 2.08", "Ti 2.08", "Ti 2.11", "Ti 2.12", "Ti 2.14"], "bader_charge": -1.68}], "formation_energy_eV": {"HSE06": 2.37, "LAK": 2.69, "r²SCAN": 2.71, "PBEsol": 2.39}, "electron_barrier_of_the_clean_interface_eV": {"HSE06": 1.96, "LAK": 1.81, "r²SCAN": 1.71, "PBEsol": 1.47}, "shift_of_that_barrier_eV": {"HSE06": 0.12, "LAK": 0.09, "r²SCAN": 0.08, "PBEsol": 0.06}, "agreement_of_the_functionals": {"formation_energy": "the same sign in all, with a spread of 0.34 eV, or 13% of its mean size", "shift_of_the_barrier": "the same sign in all, with a spread of 0.06 eV, or 69% of its mean size"}, "relaxed_structure": {"r²SCAN": {"bonds_angstrom": {"Ti119": {"N117": 1.96, "O292": 1.96, "N116": 2.05, "N108": 2.12, "N89": 2.18}, "Ti111": {"O128": 1.91, "N99": 1.99, "N100": 2.06, "N106": 2.11, "N79": 2.14}, "Ti92": {"N59": 2.06, "N80": 2.09, "N88": 2.1, "N89": 2.12, "N79": 2.13}, "Ti118": {"N102": 1.94, "O123": 1.95, "N106": 2.08, "N88": 2.13, "N116": 2.15}, "Ti112": {"O124": 1.92, "N101": 1.96, "N100": 2.12, "N80": 2.14, "N108": 2.16}}, "distances_across_the_vacancy_angstrom": {"Ti111–Ti112": {"now": 3.05, "clean": 2.9}, "Ti119–Ti118": {"now": 3.19, "clean": 2.92}, "Ti111–Ti118": {"now": 3.26, "clean": 3.03}, "Ti111–Ti92": {"now": 3.14, "clean": 3.03}, "Ti119–Ti112": {"now": 3.31, "clean": 3.06}, "Ti92–Ti112": {"now": 3.16, "clean": 3.06}}, "new_bonds_between_host_atoms_angstrom": {"N116–Hf130": 2.6, "Hf129–O292": 2.82}, "broken_bonds_angstrom": {"Hf130–O149": 3.11}, "largest_move_of_a_host_atom_angstrom": {"within 5 Å": 0.26, "beyond": 0.38}, "near_atoms_angstrom": {"Ti92": [-0.05, 0.03, -2.11], "Ti118": [2.2, -0.33, 0.1], "Ti111": [0.23, 2.26, 0.08], "Ti119": [-0.35, -2.24, 0.16], "Ti112": [-2.24, 0.47, 0.11], "O124": [-2.04, 0.02, 1.96], "O128": [-0.13, 2.09, 1.95], "N106": [2.27, 1.75, -0.01], "N88": [2.01, -0.36, -2.02], "N89": [-0.35, -2.06, -2.01], "N108": [-2.39, -1.68, 0.02], "N80": [-2.1, 0.45, -2.02], "N116": [1.7, -2.41, 0.16], "N79": [0.26, 2.14, -2.05], "O123": [2.34, -0.21, 2.04], "N100": [-1.8, 2.54, -0.08], "O292": [-0.21, -2.28, 2.12], "N102": [4.09, -0.77, -0.04], "N59": [-0.04, 0.04, -4.17], "N117": [-0.66, -4.17, -0.03], "N101": [-4.15, 0.9, -0.03], "N99": [0.57, 4.22, 0.01]}}}, "electrons": {"HSE06": {"oxide_edges_nearest_the_defect_in_the_clean_stack_eV": {"valence": -3.72, "conduction": 1.96}, "bader_charges": {"Ti119": 1.93, "Ti111": 1.89, "Ti92": 1.54, "Ti118": 1.89, "Ti112": 1.91}, "their_changes_from_the_clean_stack": {"Ti119": -0.18, "Ti111": -0.19, "Ti92": -0.37, "Ti118": -0.19, "Ti112": -0.17}, "spin_on_the_near_atoms_muB": 0.0, "shift_of_the_oxide's_bands_eV_by_distance_from_that_interface": {"4 Å": 0.06, "8 Å": 0.09, "11 Å": 0.06, "14 Å": 0.04, "17 Å": 0.02}}, "LAK": {"oxide_edges_nearest_the_defect_in_the_clean_stack_eV": {"valence": -2.99, "conduction": 1.81}, "bader_charges": {"Ti119": 1.94, "Ti111": 1.91, "Ti92": 1.49, "Ti118": 1.91, "Ti112": 1.93}, "their_changes_from_the_clean_stack": {"Ti119": -0.17, "Ti111": -0.18, "Ti92": -0.44, "Ti118": -0.18, "Ti112": -0.16}, "spin_on_the_near_atoms_muB": 0.0, "shift_of_the_oxide's_bands_eV_by_distance_from_that_interface": {"4 Å": 0.04, "8 Å": 0.06, "11 Å": 0.05, "14 Å": 0.03, "17 Å": 0.02}}, "r²SCAN": {"oxide_edges_nearest_the_defect_in_the_clean_stack_eV": {"valence": -2.87, "conduction": 1.71}, "bader_charges": {"Ti119": 1.87, "Ti111": 1.84, "Ti92": 1.49, "Ti118": 1.84, "Ti112": 1.86}, "their_changes_from_the_clean_stack": {"Ti119": -0.17, "Ti111": -0.19, "Ti92": -0.37, "Ti118": -0.18, "Ti112": -0.16}, "spin_on_the_near_atoms_muB": 0.0, "shift_of_the_oxide's_bands_eV_by_distance_from_that_interface": {"4 Å": 0.03, "8 Å": 0.06, "11 Å": 0.05, "14 Å": 0.03, "17 Å": 0.02}}, "PBEsol": {"oxide_edges_nearest_the_defect_in_the_clean_stack_eV": {"valence": -2.5, "conduction": 1.47}, "bader_charges": {"Ti119": 1.77, "Ti111": 1.74, "Ti92": 1.44, "Ti118": 1.73, "Ti112": 1.76}, "their_changes_from_the_clean_stack": {"Ti119": -0.17, "Ti111": -0.17, "Ti92": -0.31, "Ti118": -0.17, "Ti112": -0.16}, "spin_on_the_near_atoms_muB": 0.0, "shift_of_the_oxide's_bands_eV_by_distance_from_that_interface": {"4 Å": 0.02, "8 Å": 0.05, "11 Å": 0.04, "14 Å": 0.02, "17 Å": 0.01}}}, "run_times": ["search of the defect's forms with the learned potential PET-MAD (295 atoms): 112 s on 16 vCPUs (Intel Xeon).", "relaxation with r²SCAN, 4 runs (295 to 296 atoms): 136 to 674 s each on 16 vCPUs (AMD EPYC).", "single point with r²SCAN, 4 runs (295 to 296 atoms): 256 to 792 s each on 32 vCPUs (AMD EPYC).", "relaxations with a learned potential, and not DFT (295 atoms): 11 s on one shared H100.", "single point with HSE06 (296 atoms): 221 s on one H100.", "single point with HSE06 (295 atoms): 222 s on one H200.", "single point with LAK, 2 runs (295 to 296 atoms): 731 to 834 s each on 32 vCPUs (AMD EPYC).", "single point with PBEsol, 2 runs (295 to 296 atoms): 458 to 474 s each on 32 vCPUs (AMD EPYC)."]}